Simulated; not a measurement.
{"film": "HfSi", "face": "HfSi(210)", "precursor": "HfBr4", "co_reactants": ["SiH3N(CH3)2"], "about": "A calculated cycle of thermal atomic layer deposition (ALD), in growth on one face of the film itself, so it says nothing of nucleation on another material. Its values are calculated, and use a measurement only where they say so. The precursor and the process may never have been tried, and volatility wasn't calculated. * marks an adsorbed species, (g) a gas and (s) a solid. Formulas show which atoms are joined, and no multiple bonds.", "caveat": "In rev-vdW-DF2's tests of this slab with Cl, CO and an adatom, a finer k-mesh than the energies' moved an energy of adsorption by up to 0.004 eV (0.2%), a wider cell (where the site was the same) by 0.009 eV (0.5%), and more held layers by 0.07 eV (4.1%), where the percentages are of those energies' mean size.", "series": ["Thermal ALD on HfSi(210) with SiH3N(CH3)2, in which the metal's precursor changes", "Thermal ALD on HfSi(210) from HfBr4, in which the co-reactant changes", "Thermal ALD from HfBr4 and SiH3N(CH3)2, in which the film or its face changes"], "conditions": "HfBr4 at 10 Pa for 2 s, then SiH3N(CH3)2 at 100 Pa for 10 s, each followed by 5 s in vacuum.", "method": {"slab": "The slab was cut from the crystal at rev-vdW-DF2's lattice (a = 6.878, b = 3.778, c = 5.234 Å), and is 6.0 Å thick, with its lowest 42% of atoms held and Si outermost. In rev-vdW-DF2 it had the lowest surface energy of 39 endings of 9 low-index faces that aren't polar, each in its smallest cell, at chemical potentials midway between those of the film's equilibria with its two neighbouring solids.", "dft": "Plane-wave PAW DFT in our DFT code. Each adsorbed fragment and each step was calculated alone on a slab about 11 to 14 Å wide. Learned potentials proposed poses and paths, and rev-vdW-DF2 gave the structures and the adsorbates' harmonic vibrations. r²SCAN+rVV10, optB88-vdW and RPBE are single points on those. optB88-vdW is close kin to rev-vdW-DF2, so their agreement shows little. RPBE has no dispersion, and can leave a molecule unbound on those structures, which acts as a false barrier to its landing, so its kinetics means little for bulky precursors.", "network": "The steps were listed by rule: the loss of each ligand, the scissions of small fragments, chosen transfers of H and of ligands, and the ways to volatile products. A step outside that list may be faster. A metal complex or silane that any of our cycles doses is taken only in the pose in which it lands, even where a step makes it on the face. Some have a form that is lower by 0.2 to about 2 eV, so such a step can be far too slow. A larger ligand breaks down only by the one or two routes that a rough search with the learned potential PET-MAD found easiest, and takes H in one order. That choice matters: for one Ru precursor, adding other cycles' carbon fragments cut the growth 7 to 600 times, and the precursor's own deposition thousands of times.", "rates": "Harmonic transition-state theory, on the adsorbates' own modes less a saddle's lowest, with those under 50 cm⁻¹ raised to that, and ideal gases with their full entropy. There's no tunnelling, and equivalent paths count once. Diffusion and a molecule's landing in its adsorbed state are assumed to have no barrier. An atom joins or leaves a solid, with no barrier, as a bare adatom. On a flat face a lone one usually lies well above the solid, so the last ligand may leave more easily at a real step or island. A metal atom can also do so with one of the face's O, as at a kink, and in a further run with one halogen. Either can give etching, which may or may not be real. Where DFT's layers of a compound film's own elements, or of Al or Zn, gather into islands, atoms also pass straight between those and the solids, which can speed etching as well as growth, though a step's values are a lone adatom's. Other atoms first have to leave theirs.", "simulation": "Our own mean-field rate equations, with 15 sites a nm² and nothing fitted to measurements, ran from the clean face for up to 100 cycles. Residues can go on building up for thousands, so even a growth that isn't marked as still changing may later fall, or stop. By-products never return, one with a metal, Si or B but no C or H leaves no faster than its vapour pressure in that functional allows (where it isn't also a reactant, and the calculated solids and 100 Pa of O2 can make it up; RPBE's is often many powers of ten above the others', and can give false etching), and the face keeps its structure. In a cycle, residues stay on top and block the face, and a solid that their chemical potentials favour is only noted. The precursor was also run by itself, on the steps that all its cycles on this face share, and once more with its metal's carbides, nitrides, oxides and phosphides free to grow and one atomic layer of the film within reach. Any carbon of its own can also become graphite, with no barrier, in a third such run, and in no other. In those three its own O, and its N except on a nitride, are crowded as its other fragments are. No other solid has a surface of its own, so the model can miss the growth of an oxide that ends a real window. The cycles ended sooner only where they repeated exactly, or were very slow to integrate. Any others are marked as still changing if their deposit varied by over 5% plus 0.005 atoms a nm² in the last 30, unless they swing. A swing's mean can depend on the time steps. The metal and each calculated compound of the film's two elements can grow, with no barrier to nucleation or to mixing, though a bare metal atom reaches a compound only through its pure solid, and one atomic layer of the earlier film can react in each cycle, or in the whole of a reactant's run by itself. Many windows rest on that depth. Si or B that nothing takes up stays adsorbed, so its dose limits itself by assumption. Bare foreign adatoms that are under 1e-20 a site name no solid, unless the face also holds islands of them, or bare carbon chains.", "crowding": "A fragment's binding weakens as in DFT's layers of it, or of one with the same two or more atoms other than H, and steeply beyond the densest, which a small cell can make too sharp for a large ligand. Any other, and NH3, is raised by the layer's spreading pressure times its van der Waals footprint, and if it's volatile by at most its binding. Any attraction in DFT's layers is left out, unless single atoms gather into islands. A gas with a calculated vapour pressure counts as volatile above 1e-4 Pa, a sharp switch that can itself start or stop the growth. Only this cycle's own layers lend their curves, so another cycle on this face may crowd the same fragment differently. A molecule that may lie on top of the layer takes almost no room, so one that evaporates slowly can pile up past a layer. A metal complex's saddle is raised as its reactants are, and any other by the mean of its two sides. There are no hydrogen bonds between unlike species, so NH3 and H2O are hindered too much. In 5678 of our rev-vdW-DF2 calculations of a fragment or a saddle in a layer of another, made after this rule was chosen, the mean rise was 0.52 eV, and 0.80 eV by this rule, whose mean error was 0.50 eV (77% of the rises' mean size). 40% of those layers were of O, CO, Cl or F, and 75% on pure metals. A full layer can jam, since a step's products need their whole size in it, which can give a false lack of growth. Growth can be very sensitive to those sizes: making one residue 7% smaller cut one cycle's a hundredfold, and giving fragments that differ only in H their own sizes, in place of one, moved some onsets by over 200 K, in several functionals alike. The model also assumes that H crowds only H, that bare metal atoms crowd only each other, that a co-reactant's own O, N, halogen, Si, B, Al or Zn species crowd only each other (but for O beside a halide or oxide precursor), and that all the rest crowd each other. In DFT's layers those groups do crowd each other. The assumption stands in for a real layer's defects and for reactions on top of it, so the groups' amounts can add up to more than a real face holds. One further run has a single group. Where a layer was calculated in two cells, and its lone fragment binds more strongly in the wider one than in the narrower, that gain is left out, as is any smaller repulsion."}, "checks_against_measurements": ["This model missed our pass mark against published processes (70% of each outcome right, and temperatures within 50 K, better than guessing their median and 75% in order). So did an earlier version, whose cases guided its changes. It ran at its own doses, on flat faces, and is fitted to no case, but wasn't built blind to any. Growth counted, self-limited or not, at any temperature that the paper tried, unless one foreign solid stayed favoured. The figures are rev-vdW-DF2's. Its new cases are too few for a pass. Of 6 processes that grew the metal, it grew it in 3, but all of those are just old cases with one more dose. In 6 that grew an oxide or a nitride, it grew no metal, but nothing else either. For 7 precursors, its temperatures of decomposition were a mean 219 K from the published ones (42% of the absolute temperature; +162 K with its sign), or 120 K (23%; +40 K) if their carbon can become graphite, against 85 K for guessing their median. Many of the published ones are only upper bounds, and one is disputed. On the old cases, which are no test of the changes, it grew the metal in 19 of the 24 that did (RPBE in 4, and rev-vdW-DF2 in 2 if every adsorbate crowds every other), and wrongly in 3 of the 11 that didn't. It was off by 78 K (16%; +58 K) in 18 lowest reported temperatures of growth, against 47 K for guessing, and by 267 K (50%; +255 K) in 8 of decomposition, or 126 K (24%; +37 K) with graphite, against 86 K. Temperatures outside 50 to 650 °C count as those ends, and without graphite 9 of the 15 precursors didn't decompose below 650 °C. Most of the processes that grew the metal burn the ligands of Ru, Rh or Ir, and none confirms the model's growth from a chloride, or of a silicide or an aluminide.", "The model also missed our pass mark on published processes for Co, Cu, Ni, Pt, W and four nitrides, with no silicide or aluminide among them. They were listed beforehand, but the model was then changed after runs on closely related cycles, and a few weren't calculated. In rev-vdW-DF2 it grew the metal in 13 of 15 that did (7 if every adsorbate crowds every other, and 4 in RPBE), though two of those were only a Cu precursor's own decomposition. The count stayed at 13 until more of nitrogen's steps were added, which made it 14, but that came after these results had been seen, so the gain is no test. It grew the metal in just 2 of 12 more that had been set aside as poorer tests. It grew a conducting nitride in 2 of 10 that did, and only from 450 °C. Of 28 that gave an oxide, another nitride or nothing, it wrongly grew the conductor in 11 (4 with that crowding), and nothing in 14. With O₂ or O₃ as the only co-reactant, all 12 processes of Co, Cu, Ni and W really gave oxides, but it gave the metal in 7. It was off by a mean 122 K (23% of the absolute temperature; +89 K with its sign) in 11 lowest reported temperatures of growth, most of all on the nitrides, against 79 K for guessing their median. In 11 temperatures of decomposition, many only bounds and none on Cu or Ni, it was off by 264 K (51%; +264 K), or 135 K (26%; +84 K) with graphite, against 66 K. Those figures count as 650 °C the 2 that didn't grow below that, and the 7 that didn't decompose (1 with graphite).", "Against the tabulated enthalpies of 26 whole reactions of 12 precursors (halides, carbonyls and RuO₄), for each molecule of precursor, the mean absolute error was 1.57 eV (47% of the mean size) in rev-vdW-DF2, 1.59 (47%) in r²SCAN+rVV10, 1.94 (57%) in optB88-vdW and 1.76 (52%) in RPBE. Every one was too far uphill in every method, so the methods' spread doesn't show this error. VASP repeated three of them in all but RPBE, and was a further 0.05 to 0.36 eV uphill (2% to 13% of the error). In rev-vdW-DF2, 93 differences between them of over 0.3 eV (5.1 on average) were 15% off, and 95% had the right sign. So rev-vdW-DF2 missed our pass mark (0.5 eV and 15%). For 3 that burn two precursors' ligands, the mean absolute error was 5.53 eV (8.9% of the mean size) in rev-vdW-DF2, 4.46 (7.1%) in r²SCAN+rVV10, 5.67 (9.1%) in optB88-vdW and 4.88 (7.8%) in RPBE. So rev-vdW-DF2 missed our pass mark (the same).", "Against 15 barriers of small molecules on Ru, Rh, Ir and NiAl, derived from measurements (three are those of functionals that match molecular beams, one of them RPBE), the mean absolute error was 0.41 eV (46% of the mean size) in rev-vdW-DF2, 0.50 (55%) in r²SCAN+rVV10, 0.35 (39%) in optB88-vdW and 0.16 (18%) in RPBE. On average rev-vdW-DF2 put the 7 from the gas 0.56 eV (77%) too low, the 5 splittings on the surface 0.29 eV (31%) too low and the 3 recombinations 0.28 eV (22%) too high. In rev-vdW-DF2, 29 differences between them of over 0.2 eV (0.87 on average) were 58% off, and 86% had the right sign. So rev-vdW-DF2 missed our pass mark (0.2 eV and 25%, with differences under 50% off and 85% right in sign). RPBE met it. Trends between faces are barely tested. No measured case had a halogen, a precursor or a large ligand, or was on Mo or a silicide.", "Against 9 binding energies of H, O and small molecules on Ru, Rh and Ir, derived from measurements, the mean absolute error was 0.33 eV (29% of the mean size) in rev-vdW-DF2, 0.49 (43%) in r²SCAN+rVV10, 0.33 (29%) in optB88-vdW and 0.29 (25%) in RPBE. In rev-vdW-DF2, all of them were too strong. RPBE's error is mostly that of NH₃ and two alkanes, which it binds too weakly or not at all. In rev-vdW-DF2, 7 differences between them of over 0.2 eV (0.61 on average) were 25% off, and 100% had the right sign. So rev-vdW-DF2 missed our pass mark (0.2 eV and 25%, with differences under 50% off and 85% right in sign). Trends between faces are barely tested. No measured case had a halogen, a precursor or a large ligand, or was on Mo or a compound."], "this_network": {"fragments": 69, "steps": {"with a saddle": 107, "with no saddle on their lowest proposed path": 2, "with an estimated top": 1, "dropped, since a fragment of theirs falls apart by itself": 1, "left out for want of a value": 1}, "layers": 16, "left_out": ["SiBr* + H* → HBr* + Si*"]}, "how_steps_are_given": "Each functional's list is the reaction energy and the barrier (electronic, in eV), and log10 of the rate constant per second at 200, 300 and 400 °C. All are for the bare face, and count from reactants that lie apart, so crowding changes them. A rate is the constant times each reactant's coverage, and a landing's is for one site at its dose's pressure. The bonds and the prefactor are rev-vdW-DF2's, and the prefactor goes with the electronic barrier at 300 °C. The lists of fastest steps rank only scissions, chosen transfers and desorption, and not additions or most other reverse steps, which may be faster.", "cycle": {"simulation": "rev-vdW-DF2's at 400 °C", "outcome": "no growth of HfSi, with solid SiC favoured", "route": "A closed route for one unit of film, which doesn't run at any useful rate. It's pieced together from the commonest steps in any of that simulation's cycles, with a preference for taking up a co-reactant and for ordinary by-products.", "net": {"reaction": "HfBr4(g) + 3 SiH3N(CH3)2(g) → HfSi(s) + 3 HN(CH3)2(g) + 2 SiBr2(g) + 3 H2(g)", "electronic energy, and free energy at 200, 300 and 400 °C with each gas at 1 bar, in eV": {"rev-vdW-DF2": [4.06, 1.67, 1.18, 0.69], "r²SCAN+rVV10": [4.81, 2.42, 1.92, 1.43], "optB88-vdW": [4.53, 2.14, 1.64, 1.15], "RPBE": [3.86, 1.47, 0.97, 0.48]}, "agreement": "The functionals agree on the sign at 300 °C, where they differ by up to 0.95 eV, or 67% of its mean size."}, "doses": [{"dose": "HfBr4", "sum": "HfBr4(g) + 3 Br* + 2 Si* → HfBr3* + 2 SiBr2(g)", "steps": [{"step": "HfBr4(g) → HfBr4*", "rev-vdW-DF2": [-2.81, 0.0, 3.6, 3.5, 3.5], "r²SCAN+rVV10": [-2.97, 0.0, 3.6, 3.5, 3.5], "optB88-vdW": [-2.81, 0.0, 3.6, 3.5, 3.5], "RPBE": [-1.13, 0.0, 3.6, 3.5, 3.5]}, {"step": "HfBr4* + Si* → HfBr3* + SiBr*", "rev-vdW-DF2": [0.38, 1.0, 2.7], "r²SCAN+rVV10": [0.49, 1.42, -2.7, 0.0, 1.8], "optB88-vdW": [0.35, 1.33, -1.7, 0.8, 2.5], "RPBE": [0.34, 1.34, -1.8, 0.7, 2.4], "bonds_at_the_saddle": "Hf–Br 3.77 Å, Br–Si 2.33 Å", "log10_prefactor": 12.5}, {"step": "Br* + Si* → SiBr*", "rev-vdW-DF2": [0.42, 0.52, 6.9, 7.8, 8.5], "r²SCAN+rVV10": [0.54, 0.66, 5.4, 6.6, 7.5], "optB88-vdW": [0.4, 0.52, 6.8, 7.8, 8.5], "RPBE": [0.5, 0.64, 5.6, 6.7, 7.6], "bonds_at_the_saddle": "Si–Br 2.85 Å", "log10_prefactor": 12.4}, {"step": "SiBr* + Br* → SiBr2*", "times": "2", "rev-vdW-DF2": [0.21, 0.31, 9.4, 10.0, 10.4], "r²SCAN+rVV10": [0.25, 0.4, 8.5, 9.2, 9.8], "optB88-vdW": [0.27, 0.34, 9.1, 9.7, 10.2], "RPBE": [0.34, 0.44, 8.0, 8.8, 9.4], "bonds_at_the_saddle": "Si–Br 3.16 Å", "log10_prefactor": 12.7}, {"step": "SiBr2* → SiBr2(g)", "times": "2", "rev-vdW-DF2": [2.9, 2.9, -13.1, -7.9, -4.3], "r²SCAN+rVV10": [3.08, 3.08, -15.1, -9.5, -5.7], "optB88-vdW": [2.86, 2.86, -12.8, -7.6, -4.1], "RPBE": [1.86, 1.86, -2.0, 1.2, 3.5], "log10_prefactor": 17.5}]}, {"dose": "SiH3N(CH3)2", "sum": "HfBr3* + 3 SiH3N(CH3)2(g) → HfSi(s) + 3 HN(CH3)2(g) + 3 H2(g) + 3 Br* + 2 Si*", "steps": [{"step": "SiH3N(CH3)2(g) → SiH3N(CH3)2*", "times": "3", "rev-vdW-DF2": [-1.79, 0.0, 5.0, 4.9, 4.9], "r²SCAN+rVV10": [-1.91, 0.0, 5.0, 4.9, 4.9], "optB88-vdW": [-1.76, 0.0, 5.0, 4.9, 4.9], "RPBE": [-0.61, 0.0, 5.0, 4.1, 3.5]}, {"step": "SiH3N(CH3)2* → SiH2N(CH3)2* + H*", "times": "3", "rev-vdW-DF2": [-0.23, 0.1, 12.8, 12.9, 12.9], "r²SCAN+rVV10": [-0.25, 0.13, 12.4, 12.6, 12.7], "optB88-vdW": [-0.17, 0.12, 12.6, 12.7, 12.8], "RPBE": [-0.15, 0.12, 12.6, 12.7, 12.8], "bonds_at_the_saddle": "Si–H 2.04 Å", "log10_prefactor": 13.8}, {"step": "SiH2N(CH3)2* → SiHN(CH3)2* + H*", "times": "3", "rev-vdW-DF2": [0.05, 0.29, 10.9, 11.3, 11.6], "r²SCAN+rVV10": [0.11, 0.35, 10.2, 10.8, 11.2], "optB88-vdW": [0.06, 0.32, 10.5, 11.0, 11.4], "RPBE": [0.08, 0.3, 10.7, 11.2, 11.5], "bonds_at_the_saddle": "Si–H 2.07 Å", "log10_prefactor": 13.8}, {"step": "SiHN(CH3)2* → SiN(CH3)2* + H*", "times": "3", "rev-vdW-DF2": [0.22, 0.56, 7.8, 8.8, 9.5], "r²SCAN+rVV10": [0.31, 0.68, 6.6, 7.8, 8.6], "optB88-vdW": [0.26, 0.61, 7.4, 8.4, 9.1], "RPBE": [0.33, 0.66, 6.9, 8.0, 8.8], "bonds_at_the_saddle": "Si–H 2.10 Å", "log10_prefactor": 13.7}, {"step": "SiN(CH3)2* → N(CH3)2* + Si*", "times": "3", "rev-vdW-DF2": [0.33, 0.82, 5.3, 6.7, 7.8], "r²SCAN+rVV10": [0.32, 0.93, 4.1, 5.8, 7.0], "optB88-vdW": [0.34, 0.83, 5.1, 6.6, 7.7], "RPBE": [0.1, 0.76, 5.9, 7.2, 8.2], "bonds_at_the_saddle": "N–Si 2.78 Å", "log10_prefactor": 13.9}, {"step": "HfBr3* → HfBr2* + Br*", "rev-vdW-DF2": [0.52, 0.6, 6.0, 7.1, 7.9], "r²SCAN+rVV10": [0.62, 0.71, 4.9, 6.2, 7.1], "optB88-vdW": [0.5, 0.62, 5.8, 6.9, 7.8], "RPBE": [0.38, 0.65, 5.5, 6.7, 7.6], "bonds_at_the_saddle": "Hf–Br 3.74 Å", "log10_prefactor": 12.4}, {"step": "N(CH3)2* + H* → HN(CH3)2*", "times": "3", "rev-vdW-DF2": [-0.41, 0.69, 5.8, 7.1, 8.0], "r²SCAN+rVV10": [-0.51, 0.68, 5.9, 7.1, 8.0], "optB88-vdW": [-0.38, 0.74, 5.3, 6.7, 7.6], "RPBE": [-0.47, 0.68, 5.9, 7.2, 8.0], "bonds_at_the_saddle": "N–H 1.59 Å", "log10_prefactor": 13.1}, {"step": "HN(CH3)2* → HN(CH3)2(g)", "times": "3", "rev-vdW-DF2": [1.54, 1.54, 4.0, 5.8], "r²SCAN+rVV10": [1.65, 1.65, 0.2, 3.0, 5.0], "optB88-vdW": [1.59, 1.59, 0.8, 3.6, 5.4], "RPBE": [0.79, 0.79, 9.4, 10.7, 11.5], "log10_prefactor": 17.6}, {"step": "HfBr2* → HfBr* + Br*", "rev-vdW-DF2": [1.03, 1.07, 1.2, 3.2, 4.6], "r²SCAN+rVV10": [1.19, 1.24, -0.5, 1.7, 3.4], "optB88-vdW": [1.0, 1.08, 1.1, 3.1, 4.5], "RPBE": [0.98, 1.18, 0.1, 2.3, 3.8], "bonds_at_the_saddle": "Hf–Br 3.52 Å", "log10_prefactor": 12.6}, {"step": "HfBr* → Hf* + Br*", "rev-vdW-DF2": [0.97, 0.98, 2.0, 3.8, 5.1], "r²SCAN+rVV10": [1.15, 1.15, 0.3, 2.4, 3.9], "optB88-vdW": [0.94, 0.98, 2.0, 3.8, 5.1], "RPBE": [0.96, 1.07, 1.1, 3.1, 4.5], "bonds_at_the_saddle": "Hf–Br 4.04 Å", "log10_prefactor": 12.4}, {"step": "2 H* → H2*", "times": "3", "rev-vdW-DF2": [0.09, 0.67, 6.5, 7.7, 8.6], "r²SCAN+rVV10": [0.1, 0.71, 6.1, 7.4, 8.3], "optB88-vdW": [0.05, 0.66, 6.6, 7.8, 8.6], "RPBE": [-0.03, 0.62, 7.1, 8.2, 9.0], "bonds_at_the_saddle": "H–H 1.29 Å", "log10_prefactor": 13.6}, {"step": "H2* → H2(g)", "times": "3", "rev-vdW-DF2": [0.38, 0.38, 11.0, 11.6, 11.9], "r²SCAN+rVV10": [0.44, 0.44, 10.4, 11.1, 11.5], "optB88-vdW": [0.37, 0.37, 11.2, 11.7, 12.1], "RPBE": [0.18, 0.18, 13.0, 13.1, 13.1], "log10_prefactor": 14.9}, {"step": "Hf* → Hf(s)", "reaction_energy_eV": {"rev-vdW-DF2": -1.46, "r²SCAN+rVV10": -1.71, "optB88-vdW": -1.49, "RPBE": -1.51}}, {"step": "1/2 Hf(s) + Si* → 1/2 HfSi2(s)", "times": "2", "reaction_energy_eV": {"rev-vdW-DF2": -0.97, "r²SCAN+rVV10": -1.07, "optB88-vdW": -0.96, "RPBE": -0.96}}, {"step": "HfSi2(s) → HfSi(s) + Si*", "reaction_energy_eV": {"rev-vdW-DF2": 0.21, "r²SCAN+rVV10": 0.19, "optB88-vdW": 0.21, "RPBE": 0.19}}]}]}, "competing_reactions": {"fastest_steps_of_each_reactant_and_ligand": {"HfBr4*": [{"step": "HfBr4* → HfBr3* + Br*", "rev-vdW-DF2": [-0.04, 0.38, 8.6, 9.3, 9.8], "r²SCAN+rVV10": [-0.04, 0.45, 7.9, 8.7, 9.3], "optB88-vdW": [-0.05, 0.41, 8.3, 9.1, 9.6], "RPBE": [-0.16, 0.53, 7.0, 8.0, 8.7], "bonds_at_the_saddle": "Hf–Br 3.53 Å", "log10_prefactor": 12.7}, {"step": "HfBr4* + Si* → HfBr3* + SiBr*", "values": "as above"}, {"step": "HfBr4* + SiH3* → HfBr3* + SiH3Br*", "rev-vdW-DF2": [0.3, -1.8, 0.8, 2.7], "r²SCAN+rVV10": [0.33, 1.44, -2.3, 0.4, 2.3], "optB88-vdW": [0.34, 1.35, 3.0], "RPBE": [0.27, 1.27, -0.5, 1.9, 3.6], "bonds_at_the_saddle": "Hf–Br 5.23 Å, Br–Si 2.42 Å", "log10_prefactor": 13.1}, {"step": "HfBr4* → HfBr4(g)", "rev-vdW-DF2": [2.81, 2.81, -11.3, -6.2, -2.8], "r²SCAN+rVV10": [2.97, 2.97, -13.0, -7.7, -4.0], "optB88-vdW": [2.81, 2.81, -11.3, -6.3, -2.8], "RPBE": [1.13, 1.13, 6.6, 8.5, 9.8], "log10_prefactor": 18.4}], "SiH3N(CH3)2*": [{"step": "SiH3N(CH3)2* → SiH2N(CH3)2* + H*", "values": "as above"}, {"step": "SiH3N(CH3)2* → N(CH3)2* + SiH3*", "rev-vdW-DF2": [0.16, 7.3, 8.3, 9.0], "r²SCAN+rVV10": [0.2, 0.63, 6.7, 7.8, 8.6], "optB88-vdW": [0.16, 0.63, 6.7, 7.8, 8.5], "RPBE": [-0.01, 0.65, 6.5, 7.6, 8.4], "bonds_at_the_saddle": "N–Si 2.40 Å", "log10_prefactor": 13.3}, {"step": "SiH3N(CH3)2* → SiH3N(CH3)2(g)", "rev-vdW-DF2": [1.79, 1.79, 0.3, 3.4, 5.7], "r²SCAN+rVV10": [1.91, 1.91, -0.9, 2.5, 4.8], "optB88-vdW": [1.76, 1.76, 0.6, 3.7, 5.9], "RPBE": [0.61, 0.61, 12.9, 13.1, 13.1], "log10_prefactor": 19.2}]}, "the_precursor_alone": {"about": "One dose and purge of the precursor on the clean face at 400 °C, in rev-vdW-DF2's simulation.", "left_on_each_nm2": {"Si*": 0.06}, "one_of_its_routes": "HfBr4(g) → HfBr3* + Br*", "steps": [{"step": "HfBr4(g) → HfBr4*", "values": "as above"}, {"step": "HfBr4* → HfBr3* + Br*", "values": "as above"}]}, "by_thermodynamics": {"about": "Each reactant's most favourable overall reaction by itself or with the film, whatever its rate, among the calculated solids and this network's gases, by rev-vdW-DF2's free energy at 300 °C.", "HfBr4": "none", "SiH3N(CH3)2": {"reaction": "7 HfSi(s) + SiH3N(CH3)2(g) → 4 HfSi2(s) + 2 HfC(s) + HfN(s) + 9/2 H2(g)", "electronic energy, and free energy at 200, 300 and 400 °C with each gas at 1 bar, in eV": {"rev-vdW-DF2": [-2.28, -4.82, -5.18, -5.56], "r²SCAN+rVV10": [-1.86, -4.4, -4.76, -5.14], "optB88-vdW": [-2.41, -4.95, -5.31, -5.69], "RPBE": [-0.63, -3.18, -3.54, -3.92]}, "agreement": "The functionals agree on the sign at 300 °C, where they differ by up to 1.77 eV, or 38% of its mean size."}}, "decomposition_in_the_gas": {"method": "Single points in Gaussian bases in our DFT code, on PBE0-D3(BJ) structures, for the single steps that a search with the learned potential OrbMol-v2 found likeliest. Saddles have transition-state theory's rates, and bonds that break without one a ceiling, from rejoining at every collision. The rates are for 10 Pa of the vapour in 100 Pa of N2, and are forward ones alone, so less is lost where the products rejoin. Surfaces, chains and routes of several steps aren't counted, and can be far faster. Against 5 measured rates of silanes' and aluminium alkyls' eliminations at high pressure, the rates were off by a mean factor of 18.1 in ωB97M-V, 19.8 in PBE0-D3(BJ) and 86.0 in r²SCAN-D4. As free-energy barriers, in ωB97M-V, 8 differences between them of over 0.2 eV (0.68 on average) were 29% off, and 100% had the right sign. So ωB97M-V missed our pass mark (tenfold, with differences under 50% off and 85% right in sign). No transition metal's rate was checked, nor the slowing at low pressure. These rates aren't in the simulation.", "HfBr4": {"fastest_at_400_°C": "HfBr4 → HfBr3 + Br", "log10 of a ceiling on the calculated channels' forward rate per second at 200, 300 and 400 °C": {"ωB97M-V": [-29.3, -21.4, -16.1], "PBE0-D3(BJ)": [-30.2, -22.1, -16.7], "r²SCAN-D4": [-30.7, -22.6, -17.0], "ωB97M(2)": [-30.9, -22.7, -17.1], "CCSD(T)": [-30.8, -22.6, -17.1]}}, "SiH3N(CH3)2": {"fastest_at_400_°C": "SiH3N(CH3)2 → SiHN(CH3)2 + H2", "log10 of the calculated channels' forward rate per second at 200, 300 and 400 °C": {"ωB97M-V": [-14.8, -9.8, -6.3], "PBE0-D3(BJ)": [-13.4, -8.7, -5.3], "r²SCAN-D4": [-12.9, -8.3, -4.9], "ωB97M(2)": [-15.8, -10.6, -7.0], "CCSD(T)": [-15.0, -10.0, -6.5]}}}}, "simulated_growth": {"about": "Simulated every 25 °C. Growth is the metal's atoms a nm² in the last cycle, and counts from 0.15. It's unlimited, as in chemical vapour deposition, if it's over 30 or if a dose of the precursor by itself still deposits over a quarter as much after 200 to 1,900 s of it, on the shared steps, which lack any traps or routes that this cycle's add. That deposit may then still be changing, by tenfold or more. What one reactant deposits otherwise is named at about that share, and etching is a net loss of the metal. Such rates assume an endless supply of gas. Self-limited growth needn't be saturated, since the cycle may clear the residues that stop a reactant by itself. A window is where growth is self-limited, the metal's share of the deposit is within 9 at.% of the film's, the precursor doesn't go on depositing with its residues, and no foreign solid is named. One is named only if it's favoured at the end of every dose (in unlimited growth, of the precursor's), among the elements and the incomplete set of compounds, nearly all binary, that were calculated. The face also has to hold over one atom a nm² of each of its foreign elements, even if only in whole ligands, so a solid may be favoured within a window too. Of several, the one that gains most for each of its atoms is named, though another may be more stable. All four functionals put every checked deposition from a halide, a carbonyl or RuO4 too far uphill, by about half of its enthalpy's mean size, so a lack of growth, or etching, may be false even where they agree.", "rev-vdW-DF2": {"outcomes": {"50 °C": "no growth of HfSi, with solid C favoured", "75 °C": "no growth of HfSi, with solid SiC favoured", "100 °C": "no growth of HfSi, with solid Si3N4 favoured", "125 to 300 °C": "no growth of HfSi, with solid SiC favoured", "325 to 350 °C": "no growth of HfSi", "375 to 450 °C": "no growth of HfSi, with solid SiC favoured", "475 to 650 °C": "no growth of HfSi, with solid C favoured"}, "°C": [100, 150, 200, 250, 300, 350, 400], "Hf in a cycle": [0, 0, 0, 0, 0, 0, 0], "Si in a cycle": [0, 0, 0, 0, 0, 0, 0], "Hf from the precursor alone": [0, 0, 0, 0, 0, 0, 0], "still_changing_in_the_last_cycle": "475 °C", "at_400_°C_where_the_cycles_give_no_growth": {"left_on_each_nm2": {"Si*": 15, "C2*": 0.75, "Br*": 0.25}, "most_limiting_step": "HfBr* → Hf* + Br*, in the dose and purge of SiH3N(CH3)2. Its barrier on the bare face is 0.98 eV. Made ten times faster both ways, it raises the growth a few cycles later from 0.0018 to 0.0082, the most of 25 tried that pile up no residue. Over the last 20 of 200 more cycles the mean growth is 0.0046 with that haste, and 0.0023 without. It makes a bare adatom, which real growth may not need."}}, "r²SCAN+rVV10": {"outcomes": {"50 to 125 °C": "no growth of HfSi, with solid SiC favoured", "150 to 450 °C": "no growth of HfSi", "475 to 600 °C": "no growth of HfSi, with solid SiC favoured", "625 to 650 °C": "no growth of HfSi, with solid C favoured"}, "°C": [100, 150, 200, 250, 300, 350, 400], "Hf in a cycle": [0, 0, 0, 0, 0, 0, 0], "Si in a cycle": [0, 0, 0, 0, 0, 0, 0], "Hf from the precursor alone": [0, 0, 0, 0, 0, 0, 0], "still_changing_in_the_last_cycle": "550 °C", "at_400_°C_where_the_cycles_give_no_growth": {"left_on_each_nm2": {"Si*": 15, "C2*": 0.28}, "most_limiting_step": "HfBr4* → HfBr4(g), in the dose and purge of SiH3N(CH3)2. Its barrier on the bare face is 2.97 eV. Made ten times faster both ways, it raises the growth a few cycles later from 1.6e-08 to 3.6e-08, the most of 4 tried that pile up no residue. Over the last 20 of 200 more cycles the mean growth is 3.7e-08 with that haste, and 1.6e-08 without."}}, "optB88-vdW": {"outcomes": {"50 °C": "no growth of HfSi, with solid C favoured", "75 to 100 °C": "no growth of HfSi, with solid Si3N4 favoured", "125 to 175 °C": "no growth of HfSi, with solid SiC favoured", "200 to 275 °C": "no growth of HfSi, with solid Si3N4 favoured", "300 to 350 °C": "no growth of HfSi, with solid SiC favoured", "375 °C": "no growth of HfSi", "400 to 450 °C": "no growth of HfSi, with solid SiC favoured", "475 °C": "no growth of HfSi, with solid C favoured", "500 to 525 °C": "no growth of HfSi, with solid SiC favoured", "550 to 650 °C": "no growth of HfSi, with solid C favoured"}, "°C": [100, 150, 200, 250, 300, 350, 400], "Hf in a cycle": [0, 0, 0, 0, 0, 0, 0], "Si in a cycle": [0, 0, 0, 0, 0, 0, 0], "Hf from the precursor alone": [0, 0, 0, 0, 0, 0, 0], "at_400_°C_where_the_cycles_give_no_growth": {"left_on_each_nm2": {"Si*": 15, "C2*": 0.7, "Br*": 0.33}, "most_limiting_step": "HfBr* → Hf* + Br*, in the dose and purge of SiH3N(CH3)2. Its barrier on the bare face is 0.98 eV. Made ten times faster both ways, it raises the growth a few cycles later from 0.0023 to 0.0099, the most of 25 tried that pile up no residue. Over the last 20 of 200 more cycles the mean growth is 0.0054 with that haste, and 0.0028 without. It makes a bare adatom, which real growth may not need."}}, "RPBE": {"outcomes": {"50 °C": "no growth of HfSi, with solid SiC favoured", "75 to 650 °C": "no growth of HfSi"}, "°C": [100, 150, 200, 250, 300, 350, 400], "Hf in a cycle": [0, 0, 0, 0, 0, 0, 0], "Si in a cycle": [0, 0, 0, 0, 0, 0, 0], "Hf from the precursor alone": [0, 0, 0, 0, 0, 0, 0], "at_400_°C_where_the_cycles_give_no_growth": {"left_on_each_nm2": {"Si*": 15, "Br*": 0.7}, "most_limiting_step": "SiBr2* → SiBr2(g), in the dose and purge of SiH3N(CH3)2. Its barrier on the bare face is 1.86 eV. Made ten times faster both ways, it raises the growth a few cycles later from 5e-05 to 8e-05, the most of 1 tried that pile up no residue. Over the last 20 of 200 more cycles the mean growth is 0.00018 with that haste, and 3.9e-05 without."}}, "rev-vdW-DF2, if every adsorbate crowds every other": {"50 to 650 °C": "no growth of HfSi"}, "rev-vdW-DF2, if a metal atom can join or leave the film with one halogen, as at a kink": {"50 °C": "no growth of HfSi, with solid C favoured", "75 °C": "no growth of HfSi, with solid SiC favoured", "100 °C": "no growth of HfSi, with solid Si3N4 favoured", "125 to 400 °C": "no growth of HfSi, with solid SiC favoured", "425 to 575 °C": "no growth of HfSi, with solid C favoured", "600 to 650 °C": "self-limited growth, off the film's composition, with solid C favoured"}}, "one_simulated_cycle": {"about": "Cycle 100 of rev-vdW-DF2's simulation at 400 °C, on each nm². Only the largest amounts are given.", "doses": [{"dose": "HfBr4", "gases_given_off_less_taken_up": {"HfBr4(g)": -0.12}, "left_after_its_purge": {"Si*": 15, "HfBr3*": 1.6, "C2*": 0.75, "Br*": 0.35, "N*": 0.058}, "change_in_solids": {}}, {"dose": "SiH3N(CH3)2", "gases_given_off_less_taken_up": {"HfBr4(g)": 0.12, "H2(g)": 0.032, "HCN(g)": 0.0086, "SiH3N(CH3)2(g)": -0.0081}, "left_after_its_purge": {"Si*": 15, "C2*": 0.75, "Br*": 0.25, "N*": 0.057}, "change_in_solids": {}}], "atoms_still_piling_up_in_each_cycle": {"C": 0.0076}}, "simulated_window_up_to_400_°C": {"rev-vdW-DF2": "none", "r²SCAN+rVV10": "none", "optB88-vdW": "none", "RPBE": "none", "agreement": "No functional has one.", "rev-vdW-DF2, if every adsorbate crowds every other": "none", "rev-vdW-DF2, if the steps whose tops weren't found have no barrier": "none", "rev-vdW-DF2, if a metal atom can join or leave the film with one halogen, as at a kink": "none"}}